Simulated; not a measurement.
{"formula": "RbBa2P5O15", "space_group": "Pc", "property": "relaxed structure and ground state", "method": {"name": "revPBE", "program": "dft", "in_general": "The crystal is relaxed with density functional theory in a plane-wave PAW code, using revPBE, a GGA functional, with spin. DFT starts from a learned potential's guess (PET-MAD or PET-OMat) where that lies near the starting structure, and from the starting structure too where the guess goes far. A few collinear magnetic orders are tried wherever a moment survives, and the relaxation keeps the starting symmetry unless such an order lowers it. All this is at 0 K, for perfectly ordered crystals, without zero-point energy, spin–orbit coupling, a Hubbard U or long-range dispersion forces."}, "structure": {"cell": {"a": 9.01, "b": 7.589, "c": 14.408, "beta": 128.7}, "sites": [["Rb", "2a", -0.0121, 0.1445, -0.0078], ["Ba", "2a", 0.1799, 0.3377, 0.3736], ["Ba", "2a", 0.5924, 0.3547, 0.2918], ["P", "2a", 0.0935, 0.3883, 0.6077], ["P", "2a", 0.3951, 0.1483, 0.9861], ["P", "2a", 0.4215, 0.1651, 0.7897], ["P", "2a", 0.7668, 0.3401, 0.6205], ["P", "2a", 0.8055, 0.0498, 0.1835], ["O", "2a", 0.1912, 0.4605, 0.1951], ["O", "2a", 0.2353, 0.2207, 0.6526], ["O", "2a", 0.2892, 0.0165, 0.4708], ["O", "2a", 0.335, 0.2147, 0.8589], ["O", "2a", 0.3751, 0.3052, 0.0427], ["O", "2a", 0.4476, 0.0299, 0.2887], ["O", "2a", 0.5788, 0.3482, 0.4965], ["O", "2a", 0.5806, 0.2912, 0.829], ["O", "2a", 0.6176, 0.1045, 0.0519], ["O", "2a", 0.7815, 0.162, 0.6889], ["O", "2a", 0.8045, 0.1251, 0.2803], ["O", "2a", 0.8301, 0.4873, 0.7078], ["O", "2a", 0.927, 0.2977, 0.6037], ["O", "2a", 0.972, 0.0946, 0.1877], ["O", "2a", 1.0099, 0.4232, 0.48]], "relaxed_in": "revPBE", "starting_structure": "a measured one from the Crystallography Open Database", "before_relaxation": {"space_group": "Pc", "cell": {"a": 8.681, "b": 7.312, "c": 13.837, "beta": 128.5}, "sites": [["Rb", "2a", 0, 0.1419, 0], ["Ba", "2a", 0.1846, 0.3415, 0.3802], ["Ba", "2a", 0.5922, 0.3731, 0.2901], ["P", "2a", 0.092, 0.395, 0.6084], ["P", "2a", 0.3895, 0.158, 0.984], ["P", "2a", 0.4145, 0.1497, 0.7819], ["P", "2a", 0.761, 0.3446, 0.6209], ["P", "2a", 0.8058, 0.0506, 0.1867], ["O", "2a", 0.1997, 0.4541, 0.1991], ["O", "2a", 0.2359, 0.2261, 0.6442], ["O", "2a", 0.291, 0.0118, 0.4781], ["O", "2a", 0.3274, 0.2117, 0.851], ["O", "2a", 0.3575, 0.3255, 0.0327], ["O", "2a", 0.4195, 0.0506, 0.2748], ["O", "2a", 0.5796, 0.3578, 0.4915], ["O", "2a", 0.5911, 0.2612, 0.8286], ["O", "2a", 0.6195, 0.1222, 0.0555], ["O", "2a", 0.7635, 0.1626, 0.6838], ["O", "2a", 0.8168, 0.1234, 0.2912], ["O", "2a", 0.8184, 0.4955, 0.7093], ["O", "2a", 0.9381, 0.2991, 0.6175], ["O", "2a", 0.9764, 0.0848, 0.1891], ["O", "2a", 0.9928, 0.4389, 0.4768]]}}, "values": {"volume_Å3_per_atom": 16.71, "density_g_per_cm3": 3.26, "formation_energy_eV_per_atom": -2.325, "band_gap_eV": 5.23, "least_direct_gap_eV": 5.23, "magnetic_order": "none"}, "measured": ["Measured at 173 K: a = 8.681 Å, b = 7.312 Å, c = 13.837 Å and β = 128.50° (Zhao et al., Journal of the American Chemical Society, 2014; COD 4121993). The relaxed volume is 11.8% larger. In the measured cell, the relaxed fractional coordinates put every atom within 0.25 Å of its measured place. One Rb atom's 9 nearest O in the measured crystal lie at a mean of 3.06 Å, and in the relaxed one the same atoms lie at a mean of 3.27 Å. Either the calculation or the measurement may be at fault, since published coordinates are often much less sure than the cell."], "notes_on_the_results": {"notes": ["Relaxed RbBa₂P₅O₁₅: space group Pc, 46 atoms in the primitive cell, 16.71 Å³ per atom, 3.26 g/cm³", "Neighbours: Rb has 9 O at 2.93 to 3.52 Å [1 more O at 3.75 Å]. Ba1 and Ba2 have 8 O at 2.67 to 3.32 Å [more O from 3.54 Å]. P1, P2, P3, P4 and P5 have 4 O at 1.50 to 1.66 Å. O1 and O15 have 1 P at 1.51 Å, 2 Ba at 2.80 to 3.06 Å and 1 Rb at 3.30 to 3.31 Å. O2 and O10 have 2 P at 1.62 to 1.66 Å (129 to 139° apart) and 1 Rb at 3.40 to 3.52 Å. O3, O8 and O14 have 1 P at 1.50 to 1.51 Å, 1 Ba at 2.67 to 2.79 Å and 1 Rb at 2.93 to 3.16 Å. O4, O9 and O13 have 2 P at 1.62 to 1.65 Å (131 to 143° apart). O5 and O11 have 1 P at 1.51 to 1.52 Å, 2 Ba (1 at 2.67 to 2.84 and 1 at 3.19 to 3.32 Å) and 1 Rb at 3.15 to 3.32 Å. O6 has 1 P at 1.50 Å and 1 Ba at 2.78 Å. O7 has 1 P at 1.51 Å and 2 Ba at 2.85 and 3.03 Å. O12 has 1 P at 1.50 Å and 2 Ba at 2.83 and 3.28 Å. The shortest Ba–P distance is 3.48 Å and Rb–P 3.72 Å.", "Formation energy: −2.325 eV per atom, from bcc Rb (space group Im-3m), bcc Ba (space group Im-3m), black P (space group Cmce; measured enthalpies usually start from red P or else from white P, which lies higher) and O₂ molecules.", "Magnetism: no moments survive from a start with parallel spins.", "Band gap (revPBE): 5.23 eV, direct, at Γ. The valence bands are as high at the zone-boundary point k = (0.5, 0.5, 0), to within 0.01 eV. Here k is in the reciprocal axes of the conventional cell."]}, "run_times": {"this_calculation": ["The learned potential PET-MAD, first guess at the structure, which DFT may not use (46 atoms): 21 s on 4 vCPUs (AMD EPYC).", "revPBE single point, 2 runs (46 atoms): 16 s (18 k-points, spin-polarised) and 44 s (48 k-points) on 16 vCPUs.", "revPBE relaxation (46 atoms, 18 k-points, 10 steps): 48 s on 16 vCPUs (Intel Xeon).", "revPBE single point with band energies, 2 runs (46 atoms, 18 k-points): 28 s (bands at 30 k-points) and 72 s (bands at 58 k-points) on 16 vCPUs (AMD EPYC).", "Together these used 57 vCPU-minutes."]}}